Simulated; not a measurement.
{"formula": "AgCN4H4", "space_group": "P-1", "property": "relaxed structure and formation energy", "method": {"name": "r²SCAN+rVV10", "program": "dft", "known_error": "On molecular and organic crystals with hydrogen in our tests, none with a Hubbard U, it put 14 formation energies 0.1 eV per atom below their measured enthalpies, and made volumes 5% too small, on average. Its competing phases and elements may have used any of our builds. Put on one zero, their energies agreed within 0.13 meV per atom in nine of ten, but about one magnetic run in fifty ended in another state."}, "notes": ["The hull is built from a list of measured and predicted phases of these elements, in the same method. Most of those were relaxed by a learned potential and then loosely by DFT, which in a few left the potential's cell as it was.", "In our tests the cohesive energies of 22 transition metals missed by 0.4 eV per atom on average, and a compound carries its elements' errors in proportion.", "The formation energy leaves out zero-point energy, which matters with so much hydrogen, and in our tests those of compounds rich in N–H bonds lay 0.06 to 0.19 eV per atom below their measured enthalpies.", "An organic compound can lie far above the hull and still keep, since its bonds change only over high barriers.", "A label such as N1 counts that element's sites, in the structure's order.", "The formation energy is relative to fcc Ag, graphite, N₂ molecules and H₂ molecules.", "Our list of phases has no other structure of this formula, so none was compared.", "r²SCAN makes azides too stable beside N₂. In our tests without dispersion, 11 metal azides all came out below their measured formation enthalpies (Gray and Waddington, 1956, Proc. R. Soc. Lond. A 235, 106), by 0.5 to 1.1 eV for each N₃ group. So an azide can seem stable though the real one would release energy by giving off N₂.", "The gap in r²SCAN+rVV10 is typically 20 to 30% too narrow, by our tests."], "caution": "Some of these results are doubtful; see the notes after them.", "values": {"formation_energy_eV_per_atom": 0.083, "energy_above_hull_meV_per_atom": 302, "cohesive_energy_eV_per_atom": 3.86, "band_gap_eV": 3.07, "gap_is_direct": false, "least_direct_gap_eV": 3.39, "density_g_per_cm3": 3.2, "volume_Å3_per_atom": 9.33, "magnetic_order": "none", "dimensions_of_bonding": 3, "is_polar": false, "nearest_neighbours_Å": {"N–H": 1.02, "C–H": 1.09, "N–N": 1.17, "Ag–N": 2.22}, "neighbours": {"Ag": "4 N at 2.22 to 2.66 Å and 1 Ag at 2.92 Å [AgN₄, with angles of 81 to 148°; 2 more N at 3.07 to 3.12 Å]", "C": "2 H at 1.09 and 1.10 Å (107° apart), 1 N at 1.47 Å and 1 C at 1.51 Å (N–C–C 111°)", "N1": "2 H at 1.02 Å (104° apart), 1 C at 1.47 Å and 1 Ag at 2.23 Å (C–N–Ag 116°)", "N2": "1 N at 1.19 Å and 2 Ag at 2.22 and 2.66 Å", "N3": "1 N at 1.17 Å and 1 Ag at 2.44 Å (N–N–Ag 124°)", "N4": "2 N at 1.17 and 1.19 Å (178° apart)", "H1": "1 N at 1.02 Å, facing 1 N at 2.09 Å (N–H···N 159°)", "H2": "1 N at 1.02 Å, facing 1 N at 2.45 Å (N–H···N 148°)", "H3 and H4": "1 C at 1.09 to 1.10 Å"}, "lowest_mixture_of_other_formulas": [{"formula": "C3H6N6", "space_group": "P2_1/c", "share_of_atoms": 0.5, "formation_energy_eV_per_atom": -0.23}, {"formula": "NH3", "space_group": "P2_13", "share_of_atoms": 0.267, "formation_energy_eV_per_atom": -0.365, "structure_is_from": "the Materials Project"}, {"formula": "N2", "space_group": "P4_2/mnm", "share_of_atoms": 0.133, "formation_energy_eV_per_atom": -0.047, "structure_is_from": "the Materials Project"}, {"formula": "Ag", "share_of_atoms": 0.1}], "energy_above_that_mixture_meV_per_atom": 302}, "measured": ["Measured at 298 K: a = 5.782 Å, b = 6.171 Å, c = 6.588 Å, α = 67.99°, β = 71.93° and γ = 86.89° (Acta Crystallographica E, 2004; COD 2203531). The relaxed volume is 9.7% smaller. In the measured cell, the relaxed fractional coordinates put every atom but H within 0.13 Å of its measured place, and every H within 0.24 Å. A measured place of H is often rough, above all where it was found with X-rays, which hardly see H and put it too near the atom that it is bonded to.", "Measured: volume 10.33 Å³/atom (298 K, diffraction)."], "structure": {"cell": {"a": 5.626, "b": 5.937, "c": 6.31, "alpha": 67.57, "beta": 73.72, "gamma": 86.89}, "sites": [["Ag", "2i", 0.0712, 0.0669, 0.2413], ["C", "2i", 0.3853, 0.5728, -0.0003], ["N", "2i", 0.1774, 0.4392, 0.2069], ["N", "2i", 0.2057, 0.1759, 0.7732], ["N", "2i", 0.3639, 0.788, 0.4105], ["N", "2i", 0.4222, 0.1913, 0.679], ["H", "2i", 0.0248, 0.5406, 0.2036], ["H", "2i", 0.2163, 0.4263, 0.3593], ["H", "2i", 0.3322, 0.6063, 0.8366], ["H", "2i", 0.4268, 0.7516, -0.0008]], "relaxed_in": "r²SCAN+rVV10", "before_relaxation": {"source": "a measured one from the Crystallography Open Database", "space_group": "P-1", "cell": {"a": 5.782, "b": 6.171, "c": 6.588, "alpha": 67.99, "beta": 71.93, "gamma": 86.89}, "sites": [["Ag", "2i", 0.0588, 0.0786, 0.2292], ["C", "2i", 0.3852, 0.5675, 0.0034], ["N", "2i", 0.1743, 0.4311, 0.2049], ["N", "2i", 0.2101, 0.1803, 0.7563], ["N", "2i", 0.3575, 0.8069, 0.3999], ["N", "2i", 0.4274, 0.1828, 0.6757], ["H", "2i", 0.0452, 0.5193, 0.2044], ["H", "2i", 0.2105, 0.4109, 0.3339], ["H", "2i", 0.3464, 0.6002, 0.8621], ["H", "2i", 0.4147, 0.716, 0.0131]]}}, "notes_on_the_results": {"notes": ["DFT reaches this structure both by itself and after a learned potential has taken the relaxation's first steps. No distortion of lower symmetry was looked for, except any that an order of spins or orbitals brings, so the crystal may be unstable against one.", "Its volume ends 10% smaller than in the measured structure from which it began.", "Through its 4 N, Ag shares an edge with 1 Ag. That count leaves out C.", "The strongest bonds, judged by their lengths, form a three-dimensional network, which would be layers without the Ag–N bonds of 2.66 Å or more.", "No moments survive from a start with parallel spins.", "The band gap is indirect, from the zone-boundary point k = (0.5, 0.5, 0.5) to the zone-boundary point k = (0, 0.5, 0). The least direct gap lies at a point near k = (0.33, −0.27, 0.44). Here k is in the reciprocal axes of the conventional cell."]}, "run_times": {"relaxation_and_ground_state": ["r²SCAN+rVV10 single point, 2 runs (20 atoms, 48 k-points, spin-polarised): 8 to 11 s each on 16 vCPUs (AMD EPYC).", "r²SCAN+rVV10 relaxation, 4 runs (20 atoms): from 11 s (36 k-points, 9 steps) to 18 s (48 k-points, 12 steps) on 16 vCPUs (AMD EPYC), summing to 51 s.", "r²SCAN+rVV10 single point with band energies, 2 runs (20 atoms, 48 k-points): 6 s (bands at 29 k-points) and 14 s (bands at 150 k-points) on 16 vCPUs (AMD EPYC).", "Together these used 24 vCPU-minutes."]}}